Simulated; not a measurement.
{"material": "amorphous SiO₂/largely crystalline HfO₂ with an oxide layer of 50% Mg and 50% Sm", "family": "dipole layers between amorphous silica and largely crystalline hafnia", "design": {"dopant": "Mg", "codopant": "Sm", "share": 50}, "added_cations_1e14_per_cm2": {"Mg": 3.63, "Sm": 3.63}, "method": "Learned potentials made this structure. NEP89 quenched the two films, and PET-MAD relaxed them, and then, with every mass set to 25 u, melted the middle of the stack at 5000 K, held it at 3200 K for 4.5 ps, cooled it to 1400 K in 9 ps and then to 100 K, and relaxed it. r²SCAN in our DFT code at 500 eV (PAW, Γ point, dipole correction) then relaxed it for up to 12 steps, towards 0.12 eV/Å. Atoms tagged 0 stayed where the potentials put them, and those tagged 2 moved as one body. The undoped stacks' and crystalline oxides' values were calculated beforehand in our DFT code, with the same PAW files. A threshold shift is the vacuum step of a blank, which is the same stack with a layer of HfO₂, less this stack's. The learned potential is poor for open 4f shells, so it melted Y in place of Sm, and only the DFT relaxation tells the two apart. There Sm is trivalent, with its 4f electrons held in the core, so their levels are left out of the gap.", "check_against_measurements": "This method missed its check: for six elements, differences between mean shifts were 0.32 V off, where 0.25 was allowed and predicting no change gives 0.44. That supports a large change's direction, and not its size. The other quantities are unchecked. No measured shift was compared for Sm.", "limits": "There is no silicon channel, gate metal or fixed charge, and the layer was put at the interface by hand. The potentials have no explicit long-range electrostatics. PET-MAD's energies favour large dipoles more than r²SCAN's do, so it probably exaggerates differences between layers. The slab's free faces can set its gap. The melt's height is fixed by an assumed volume for each oxide, which the added thickness mostly repeats.", "note": "This is one small glass. Its step scatters from glass to glass by 0.6 to 1.2 V, depending on the layer, so only the mean of many is a prediction. A state's shares are as our DFT code divides it among the atoms, and another division would give other shares.", "caution": "Some of these results are doubtful; see the notes after them.", "zero_of_the_shifts": "The blank only adds HfO₂ to HfO₂, which should shift nothing, yet its vacuum step lies 0.26 ± 0.05 V from that of the stack with no layer, for an unknown cause. So the zero of these shifts is unsure by about that much, and those from the blank were mostly more negative than the measured ones.", "threshold_shift_of_all_cells_V": {"mean": -0.436, "standard_error": 0.072, "cells": 128, "mean_from_the_stack_with_no_layer": -0.172}, "r2SCAN": {"vacuum_step_hafnia_less_silica_eV": -2.228, "slab_gap_eV": 3.541, "highest_filled_state_shares": {"O": 0.95, "Si": 0.04, "Hf": 0.0, "Mg": 0.01, "Sm": 0.0}, "lowest_empty_state_shares": {"O": 0.4, "Si": 0.0, "Hf": 0.6, "Mg": 0.0, "Sm": 0.0}, "threshold_shift_V": 0.933, "largest_force_left_eV_per_angstrom": 0.095, "dopants": {"Mg": {"effective_coordination_number": 4.55, "oxygen_bond_angstrom": 2.011, "share_of_its_oxygens_on_Si": 0.37, "share_of_its_oxygens_on_Hf": 0.79}, "Sm": {"effective_coordination_number": 4.97, "oxygen_bond_angstrom": 2.281, "share_of_its_oxygens_on_Si": 0.53, "share_of_its_oxygens_on_Hf": 0.53}}, "Si_O_Si_bridges": 39, "oxygens_on_one_Si": 18, "O_O_bonds": 0}, "structure_from_the_learned_potentials": {"cell_angstrom": [10.5, 10.5, 29.0], "elements": "O O Si O O O O Si O O O Si O O O Si O Si Si O O O O O O O Si O Si Si O O O Si O O Si O Si O Si O O O O Si O O Si O Si O O O O Si O O Si O O Si Si O O Si Si O Si Si O O O O Hf O O O O O O O O O Hf Hf O Hf Hf O O Hf O Hf O O O Hf O Hf Hf O O O O O O Hf Hf O O O Hf Hf O O Hf O Hf O O Hf O O O Hf O O O O Hf Hf O Hf O O O Hf O O O O Hf Hf Mg O O Sm Sm O O O O O Mg Mg O Sm O Mg O Sm", "tags": "100010011000011001001011001001101010111110011001111100111000010011110011221211122212221211122112112121212221221112121211222212211112221121112121111111111111111111", "positions_angstrom": [[6.41, 9.079, 10.025], [10.329, 9.98, 5.607], [3.38, 1.358, 6.31], [6.757, 5.049, 8.504], [0.85, 9.303, 9.994], [6.169, 8.656, 5.806], [4.841, 9.188, 7.989], [3.807, 9.03, 11.875], [4.801, 7.786, 12.025], [3.032, 5.545, 5.382], [8.821, 7.913, 5.683], [7.364, 7.682, 6.35], [7.902, 3.769, 6.535], [8.434, 7.591, 10.667], [3.243, 1.97, 10.543], [0.332, 0.782, 6.425], [10.494, 8.426, 7.715], [4.252, 2.075, 9.279], [10.331, 9.633, 8.804], [9.469, 2.91, 8.531], [10.369, 4.53, 14.349], [4.723, 3.605, 9.131], [5.128, 5.715, 10.577], [5.418, 0.947, 9.467], [10.488, 4.592, 6.827], [1.016, 7.548, 5.416], [10.225, 3.483, 9.883], [3.54, 8.05, 6.044], [9.413, 3.357, 6.97], [2.996, 9.441, 17.082], [0.418, 6.852, 15.341], [0.295, 0.471, 8.029], [0.598, 2.21, 10.426], [10.304, 8.426, 6.085], [4.179, 10.172, 12.916], [1.853, 0.997, 5.989], [1.06, 9.422, 11.582], [6.461, 5.974, 12.926], [6.602, 2.479, 14.583], [3.838, 5.62, 13.064], [1.877, 1.879, 11.361], [9.912, 2.078, 6.103], [6.963, 6.157, 6.046], [6.727, 3.687, 10.847], [0.772, 4.632, 9.302], [3.625, 4.202, 6.148], [1.872, 6.428, 7.547], [2.267, 8.474, 12.126], [7.768, 8.477, 9.43], [3.841, 9.544, 10.344], [5.903, 4.492, 9.796], [1.486, 0.425, 11.972], [3.558, 1.579, 7.917], [3.666, 2.724, 5.458], [5.075, 2.855, 14.291], [5.128, 9.85, 9.425], [2.823, 8.051, 16.276], [4.324, 0.111, 5.843], [2.386, 6.914, 6.063], [5.187, 4.408, 6.515], [7.48, 7.823, 7.95], [8.962, 7.933, 12.194], [4.714, 9.126, 6.388], [2.556, 3.998, 7.371], [7.81, 8.57, 13.153], [9.805, 6.024, 14.5], [5.03, 6.194, 12.112], [1.82, 2.862, 12.649], [6.7, 4.818, 6.892], [1.29, 4.928, 7.783], [9.473, 6.552, 12.924], [8.796, 9.726, 9.261], [6.416, 5.76, 23.554], [1.166, 8.514, 21.793], [4.708, 0.457, 19.465], [1.158, 5.787, 21.602], [2.95, 4.363, 19.914], [2.277, 2.674, 15.97], [8.149, 4.284, 18.036], [4.67, 8.516, 21.782], [4.669, 0.541, 21.597], [6.416, 0.51, 23.549], [10.404, 1.235, 14.673], [2.914, 5.762, 23.548], [9.919, 9.634, 22.091], [8.164, 1.797, 23.186], [10.243, 9.713, 16.328], [8.165, 7.046, 23.184], [10.048, 8.849, 18.099], [2.962, 6.654, 18.63], [2.927, 5.357, 15.705], [4.666, 1.799, 23.18], [4.665, 3.265, 21.791], [4.473, 5.741, 19.417], [6.388, 4.57, 19.918], [9.916, 8.199, 23.618], [6.609, 1.785, 19.317], [8.31, 0.77, 19.602], [6.414, 8.202, 23.606], [6.283, 3.274, 18.035], [4.666, 7.051, 23.175], [6.063, 6.898, 18.816], [6.414, 2.951, 23.615], [8.156, 10.147, 17.936], [1.162, 3.262, 21.791], [9.913, 5.757, 23.554], [8.172, 8.511, 21.793], [6.664, 8.64, 18.026], [9.911, 4.381, 22.084], [9.913, 2.949, 23.611], [5.054, 7.934, 14.705], [9.855, 4.896, 19.886], [8.028, 5.774, 19.422], [2.912, 4.382, 22.084], [9.994, 9.894, 19.854], [2.919, 8.201, 23.605], [1.032, 1.033, 16.305], [9.919, 0.509, 23.563], [1.697, 6.45, 16.841], [4.308, 2.01, 18.268], [2.913, 2.95, 23.611], [2.919, 9.634, 22.08], [8.172, 0.535, 21.606], [4.667, 5.786, 21.598], [0.482, 7.175, 18.349], [1.164, 1.798, 23.183], [2.92, 0.51, 23.548], [7.806, 3.173, 13.73], [9.666, 1.88, 17.054], [4.702, 4.497, 17.793], [6.94, 7.39, 14.439], [6.416, 4.383, 22.085], [8.162, 3.258, 21.791], [1.163, 7.048, 23.182], [4.538, 9.558, 17.788], [1.413, 2.056, 18.345], [8.163, 5.786, 21.602], [2.856, 3.397, 17.762], [9.656, 2.146, 19.814], [3.02, 10.171, 20.037], [1.161, 0.539, 21.602], [6.995, 8.869, 16.042], [6.422, 9.634, 22.08], [10.076, 3.353, 18.333], [3.468, 6.909, 14.571], [2.987, 0.094, 15.917], [10.156, 9.019, 12.252], [10.068, 2.82, 13.212], [8.503, 0.383, 15.785], [6.392, 9.744, 19.849], [6.826, 2.578, 16.25], [1.144, 4.634, 17.822], [9.451, 3.924, 11.238], [1.64, 9.868, 17.914], [1.271, 0.541, 19.636], [7.72, 4.497, 12.191], [8.348, 6.22, 15.229], [4.958, 10.156, 14.803], [8.404, 7.604, 18.516], [1.262, 5.8, 19.62], [6.783, 0.84, 14.442], [3.161, 3.769, 14.158]]}, "structure_after_r2SCAN": {"cell_angstrom": [10.5, 10.5, 29.0], "elements": "O O Si O O O O Si O O O Si O O O Si O Si Si O O O O O O O Si O Si Si O O O Si O O Si O Si O Si O O O O Si O O Si O Si O O O O Si O O Si O O Si Si O O Si Si O Si Si O O O O Hf O O O O O O O O O Hf Hf O Hf Hf O O Hf O Hf O O O Hf O Hf Hf O O O O O O Hf Hf O O O Hf Hf O O Hf O Hf O O Hf O O O Hf O O O O Hf Hf O Hf O O O Hf O O O O Hf Hf Mg O O Sm Sm O O O O O Mg Mg O Sm O Mg O Sm", "tags": "100010011000011001001011001001101010111110011001111100111000010011110011221211122212221211122112112121212221221112121211222212211112221121112121111111111111111111", "positions_angstrom": [[6.43, 9.073, 10.026], [10.329, 9.98, 5.607], [3.38, 1.358, 6.31], [6.757, 5.049, 8.504], [0.871, 9.275, 9.967], [6.169, 8.656, 5.806], [4.841, 9.188, 7.989], [3.843, 9.053, 11.849], [4.87, 7.839, 12.008], [3.032, 5.545, 5.382], [8.821, 7.913, 5.683], [7.364, 7.682, 6.35], [7.902, 3.769, 6.535], [8.442, 7.549, 10.66], [3.288, 1.9, 10.511], [0.332, 0.782, 6.425], [10.494, 8.426, 7.715], [4.297, 2.062, 9.252], [10.331, 9.633, 8.804], [9.469, 2.91, 8.531], [10.454, 4.441, 14.297], [4.723, 3.605, 9.131], [5.15, 5.777, 10.518], [5.482, 0.951, 9.416], [10.488, 4.592, 6.827], [1.016, 7.548, 5.416], [10.249, 3.49, 9.846], [3.54, 8.05, 6.044], [9.413, 3.357, 6.97], [3.162, 9.338, 17.05], [0.505, 6.755, 15.287], [0.295, 0.471, 8.029], [0.603, 2.196, 10.387], [10.304, 8.426, 6.085], [4.174, 10.199, 12.896], [1.853, 0.997, 5.989], [1.096, 9.376, 11.549], [6.542, 6.008, 12.843], [6.754, 2.418, 14.485], [3.937, 5.642, 13.015], [1.902, 1.831, 11.279], [9.912, 2.078, 6.103], [6.963, 6.157, 6.046], [6.676, 3.709, 10.88], [0.805, 4.63, 9.303], [3.625, 4.202, 6.148], [1.872, 6.428, 7.547], [2.321, 8.463, 12.083], [7.78, 8.458, 9.43], [3.873, 9.584, 10.328], [5.897, 4.506, 9.787], [1.459, 0.404, 11.924], [3.558, 1.579, 7.917], [3.666, 2.724, 5.458], [5.191, 2.676, 14.257], [5.166, 9.856, 9.408], [2.948, 7.97, 16.216], [4.324, 0.111, 5.843], [2.386, 6.914, 6.063], [5.187, 4.408, 6.515], [7.48, 7.823, 7.95], [8.999, 7.876, 12.176], [4.714, 9.126, 6.388], [2.556, 3.998, 7.371], [7.89, 8.559, 13.156], [9.872, 5.918, 14.48], [5.101, 6.248, 12.057], [1.871, 2.838, 12.54], [6.7, 4.818, 6.892], [1.29, 4.928, 7.783], [9.455, 6.478, 12.924], [8.806, 9.713, 9.289], [6.643, 5.706, 23.457], [1.393, 8.46, 21.696], [4.933, 0.383, 19.361], [1.384, 5.733, 21.505], [3.168, 4.295, 19.824], [2.449, 2.582, 15.897], [8.368, 4.18, 17.946], [4.897, 8.462, 21.684], [4.895, 0.487, 21.5], [6.643, 0.456, 23.452], [10.592, 1.163, 14.644], [3.14, 5.708, 23.451], [10.145, 9.58, 21.994], [8.391, 1.743, 23.089], [10.504, 9.574, 16.257], [8.392, 6.992, 23.086], [10.265, 8.764, 18.036], [3.174, 6.565, 18.529], [3.094, 5.272, 15.688], [4.893, 1.745, 23.083], [4.891, 3.211, 21.694], [4.684, 5.662, 19.307], [6.606, 4.477, 19.823], [10.142, 8.145, 23.521], [6.845, 1.686, 19.194], [8.559, 0.703, 19.504], [6.64, 8.148, 23.508], [6.493, 3.185, 17.942], [4.892, 6.997, 23.078], [6.287, 6.8, 18.735], [6.64, 2.897, 23.518], [8.4, 10.018, 17.877], [1.388, 3.208, 21.693], [10.14, 5.703, 23.457], [8.399, 8.457, 21.696], [6.893, 8.544, 17.98], [10.138, 4.327, 21.986], [10.139, 2.895, 23.514], [5.211, 7.86, 14.685], [10.074, 4.808, 19.803], [8.244, 5.673, 19.324], [3.139, 4.328, 21.986], [10.215, 9.822, 19.788], [3.146, 8.147, 23.508], [1.219, 0.946, 16.253], [10.146, 0.455, 23.466], [1.814, 6.367, 16.76], [4.525, 1.948, 18.187], [3.14, 2.896, 23.514], [3.146, 9.58, 21.983], [8.398, 0.481, 21.508], [4.894, 5.732, 21.501], [0.673, 7.078, 18.314], [1.391, 1.744, 23.086], [3.147, 0.456, 23.45], [7.859, 3.259, 13.66], [9.853, 1.746, 17.061], [4.925, 4.424, 17.688], [7.074, 7.306, 14.411], [6.643, 4.329, 21.988], [8.389, 3.204, 21.694], [1.39, 6.994, 23.085], [4.72, 9.472, 17.711], [1.64, 1.991, 18.281], [8.39, 5.732, 21.505], [3.066, 3.334, 17.644], [9.89, 2.077, 19.78], [3.253, 10.113, 19.95], [1.388, 0.485, 21.505], [7.169, 8.798, 15.989], [6.649, 9.58, 21.983], [10.295, 3.259, 18.28], [3.631, 6.848, 14.574], [3.127, 0.009, 15.905], [10.222, 8.923, 12.242], [10.093, 2.703, 13.079], [8.687, 0.256, 15.672], [6.609, 9.664, 19.762], [6.998, 2.449, 16.154], [1.339, 4.55, 17.745], [9.456, 3.956, 11.162], [1.827, 9.743, 17.915], [1.504, 0.466, 19.556], [7.789, 4.552, 12.112], [8.436, 6.104, 15.253], [5.145, 10.155, 14.758], [8.617, 7.502, 18.448], [1.5, 5.705, 19.534], [7.027, 0.816, 14.216], [3.281, 3.691, 14.032]]}, "notes_on_the_results": {"known_limit": "Where our DFT code holds a lanthanide's 4f shell in the core, it uses pslibrary's PAW files with an added f projector. That projector was set by agreement with VASP, so a repeat in VASP isn't wholly independent. "}, "run_times": ["melt and quench of 2 cells with the learned potential PET-MAD, 64 runs (162 atoms): 2,073 to 5,385 s each on 4 vCPUs (AMD EPYC, Intel Xeon).", "r²SCAN relaxation in our DFT code, 128 runs (162 atoms): 126 to 837 s each on 16 vCPUs (AMD EPYC, Intel Xeon).", "HSE06 single point in our DFT code, 4 runs (162 atoms): 454 to 574 s each on 16 vCPUs (AMD EPYC)."]}